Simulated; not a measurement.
{"material": "amorphous W₅₀B₄₀Ta₁₀", "nominal_atomic_percent": {"B": 40.0, "Ta": 10.0, "W": 50.0}, "how_its_cells_were_made": "The learned potential PET-MAD-S 1.6 cooled 6 melts of about 100 atoms (starting temperature 4500 K) at 120 K/ps, with its pressure corrected to DFT's, to 45% of their starting temperature, and then to 300 K in a few ps. VASP, in r²SCAN at one k-point, without spin, then relaxed each glass's atoms and volume at 0 K. So fast a quench leaves more disorder than a real glass has, and the composition may really crystallise or unmix.", "cell": "Number 1 of 6. One cell's values scatter about the glass's.", "atoms_in_the_cell": {"B": 40, "Ta": 10, "W": 50}, "structure": {"method": "A learned potential's quench, relaxed in r²SCAN by VASP.", "cubic_cell_side_angstrom": 10.712, "positions_angstrom": {"B": [[8.84, 9.56, 1.37], [0.44, 2.73, 0.43], [4.18, 1.61, 10.46], [3.69, 2.21, 8.91], [3.22, 2.88, 4.34], [3.36, 3.89, 1.56], [8.16, 7.02, 3.19], [4.67, 5.97, 3.28], [4.83, 4.48, 2.37], [10.19, 9.85, 8.48], [5.16, 7.79, 0.67], [5.38, 6.23, 6.9], [8.81, 6.12, 7.57], [5.89, 2.69, 6.43], [2.18, 7.75, 6.72], [3.63, 10.48, 3.51], [7.16, 1.01, 5.13], [7.07, 2.9, 5.06], [0.87, 7.36, 9.9], [7.75, 8.61, 4.1], [6.12, 0.75, 2.17], [1.34, 4.36, 8.3], [2.02, 0.21, 6.83], [9.91, 6.41, 3.34], [3.29, 10.16, 1.69], [6.94, 8.61, 5.63], [5.23, 8.33, 5.83], [8.45, 5.01, 0.9], [10.27, 0.11, 4.24], [5.89, 9.58, 8.81], [4.94, 8.47, 9.79], [8.65, 2.22, 2.18], [1.63, 4.92, 1.29], [5.8, 1.71, 0.66], [6.2, 4.08, 8.96], [8.23, 1.68, 9.25], [7.76, 3.33, 8.77], [1.9, 6.14, 10.67], [9.13, 5.14, 6.17], [0.37, 2.75, 5.97]], "Ta": [[4.32, 4.17, 7.76], [10.13, 4.19, 2.18], [1.59, 1.24, 4.71], [0.47, 9.22, 5.81], [5.07, 4.2, 4.81], [5.11, 10.22, 0.41], [10.42, 0.92, 1.91], [3.9, 8.1, 2.87], [0.43, 6.31, 7.16], [10.71, 5.1, 10.1]], "W": [[8.08, 10.3, 8.59], [3.73, 10.67, 8.65], [8.53, 10.08, 5.69], [8.89, 3.06, 0.06], [8.99, 7.23, 5.48], [5.79, 9.8, 4.13], [6.48, 6.02, 1.71], [5.88, 10.49, 6.75], [6.87, 8.68, 2.06], [7.07, 4.75, 6.9], [6.67, 3.02, 2.46], [9.3, 2.24, 4.5], [7.91, 1.85, 7.01], [7.78, 0.54, 0.46], [10.4, 0.78, 6.86], [3.25, 9.57, 5.59], [4.22, 8.13, 7.78], [9.16, 7.08, 1.08], [5.18, 3.75, 0.18], [2.03, 0.68, 0.11], [10.41, 1.13, 9.59], [9.81, 8.77, 3.2], [2.46, 3.65, 10.25], [10.58, 9.4, 0.07], [2.64, 6.21, 8.64], [3.65, 6.56, 5.55], [1.24, 7.16, 4.46], [3.81, 1.75, 6.56], [1.61, 2.14, 7.96], [10.69, 4.67, 4.79], [6.24, 6.86, 4.49], [8.07, 0.23, 3.19], [7.02, 7.71, 7.54], [1.64, 2.77, 2.43], [1.53, 9.81, 2.87], [2.62, 5.09, 3.4], [1.03, 7.05, 1.75], [3.76, 6.02, 0.97], [8.02, 4.85, 4.2], [2.77, 8.54, 0.09], [3.9, 1.57, 2.03], [9.55, 7.75, 8.86], [1.54, 9.13, 8.36], [5.21, 1.56, 4.29], [7.9, 5.5, 9.58], [7.19, 8.26, 10.22], [5.4, 6.21, 9.49], [9.86, 3.68, 7.56], [5.94, 1.74, 8.98], [2.19, 4.2, 6.08]]}}, "density": {"method": "The volume that VASP's r²SCAN gave after the learned potential's quench.", "known_error": "Against 31 measured amorphous metals it was 3% high on average, and its root-mean-square error in a change was 9%.", "g_per_cm3": 15.4}, "resistivity": {"method": "Calculated by the Kubo–Greenwood formula, in r²SCAN without spin, by our plane-wave PAW DFT code, at 500 eV on a shifted 3×3×3 mesh. The formula's delta function is broadened to a half-width of 0.1 eV at 1/e of its height. The conductivity is averaged over the axes. The structure is VASP's relaxed one, with no thermal motion, so the temperature enters only by the Fermi function. Spin–orbit coupling, localisation beyond the cell, and a real sample's impurities, voids and surfaces are left out.", "known_error": "It narrowly missed our bar on 93 measured amorphous metals with under 40% of Mn, Fe and Co. It was about 10% low on average, and the root-mean-square error of the logarithm was 26% (32% among films), against 53% for one constant. By a split made afterwards, the 71 that are based on transition metals give 21% against 28%, with 83% of clearly different pairs in the right order, where our bar is 85%. All ten that measure over 300 µΩ cm came out at 0.4 to 0.7 of that. Only one of the 93 held nitrogen, and none was a boride or phosphide of an early transition metal.", "cautions": ["Some of these results are doubtful; see the notes after them."], "at_300_k_microohm_cm": 178.0, "at_other_broadenings_microohm_cm": {"0.05 eV": 179.0, "0.2 eV": 174.0, "0.4 eV": 162.0}, "notes_on_the_results": {"cautions": ["In this cell, the program found no broadening at which the conductivity is level at 300 K.", "Among the checked alloys that were calculated at 100 to 200 µΩ cm, one constant did as well as this method (22%), so a small difference from another such alloy may not be real."]}}, "density_of_states": {"method": "Our sums over the same levels, in r²SCAN without spin, by our plane-wave PAW DFT code, each broadened by exp(−x²/s²) with s = 0.15 eV, and counting both spins.", "known_error": "It wasn't checked against measurements. A measured Sommerfeld coefficient is larger than the bare one, by the electrons' coupling to vibrations and spins.", "at_the_fermi_level_per_ev_and_atom": 0.37}, "run_times": ["r²SCAN ground state and Kubo–Greenwood sums in our DFT code (100 atoms): 124 s on 16 vCPUs (AMD EPYC)."]}